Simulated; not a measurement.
{"layers_of": "NH3", "formula": "H3N", "series": "Only the coverage changes.", "face": "tetragonal MoSi₂(110)", "about": "Part of a network of reactions for the thermal atomic layer deposition of MoSi2 on itself. The slab was cut from the crystal at rev-vdW-DF2's lattice (a = 3.215, c = 7.867 Å), and is 6.8 Å thick, with its lowest 50% of atoms held and Mo and Si outermost. In rev-vdW-DF2 its surface energy is 8% above that of the lowest face that was tried, (112), at chemical potentials midway between those of the film's equilibria with its two neighbouring solids. In rev-vdW-DF2's tests of this slab with Cl, CO and an adatom, a finer k-mesh than the energies' moved an energy of adsorption by up to 0.005 eV (0.2%), a wider cell (where the site was the same) by 0.007 eV (0.3%), and more held layers by 0.04 eV (2.1%), where the percentages are of those energies' mean size. The film is taken to be this form of the crystal, though it may grow in another, or be amorphous.", "method": "Plane-wave PAW DFT in our DFT code. rev-vdW-DF2 made the structures and vibrations, from starts that learned potentials proposed, and r²SCAN+rVV10, optB88-vdW and RPBE are single points on those structures. optB88-vdW is close kin to rev-vdW-DF2, so their agreement shows little. RPBE has no dispersion, so it binds large fragments too weakly, to the slab and to each other. A star marks what is adsorbed. Energies are electronic, with no zero-point energy unless they say so. PET-MAD ran with D3 dispersion. The slab is Mo28Si56, with its lowest 42 atoms held, in a cell of 1.25 nm² by 22.5 Å, with a dipole correction. Its k-mesh is 2×2 shifted for structures and 3×3 for energies, which are extrapolated from a Gaussian smearing of 0.2 eV. Each energy had a search for lower electronic states. rev-vdW-DF2's also tested for a magnet, and the other methods have spin only where it found one. Each layer is the lowest that was found with every copy whole and touching the slab, and with no atom of the slab over about 1.8 Å from its site. It has to repeat with the cell, so an order that doesn't fit is missed. Copies may not come within bonding distance, of about 1.25 single bonds, except by metal, Si or B atoms, or as bare P. Nothing here tests a layer against breaking up, or against a compound of the film.", "known_errors": ["Against 9 binding energies of H, O and small molecules on Ru, Rh and Ir, derived from measurements, the mean absolute error was 0.33 eV (29% of the mean size) in rev-vdW-DF2, 0.49 (43%) in r²SCAN+rVV10, 0.33 (29%) in optB88-vdW and 0.29 (25%) in RPBE. In rev-vdW-DF2, all of them were too strong. RPBE's error is mostly that of NH₃ and two alkanes, which it binds too weakly or not at all. In rev-vdW-DF2, 7 differences between them of over 0.2 eV (0.61 on average) were 25% off, and 100% had the right sign. So rev-vdW-DF2 missed our pass mark (0.2 eV and 25%, with differences under 50% off and 85% right in sign). Trends between faces are barely tested. No measured case had a halogen, a precursor or a large ligand, or was on Mo or a compound.", "Against the 7 densest layers seen in vacuum on Ru and Rh, the mean absolute error was 0.10 of a layer (17% of the mean size) in rev-vdW-DF2, 0.14 (23%) in r²SCAN+rVV10, 0.10 (17%) in optB88-vdW and 0.08 (14%) in RPBE. Ours end where one more molecule binds by under 30 kT, partly at assumed temperatures, and Cl's and Br's were 56% and 31% too dense in rev-vdW-DF2, though slow sticking may limit the measured ones. Against 2 measured falls of binding with coverage on Ru, the mean absolute error was 0.18 eV (41% of the mean size) in rev-vdW-DF2, 0.15 (34%) in r²SCAN+rVV10, 0.18 (40%) in optB88-vdW and 0.07 (16%) in RPBE. So rev-vdW-DF2 met our pass mark (20% in the layers, and 0.2 eV and 50% in the falls). No measured case was of a large ligand, or on Mo or a compound.", "For 42 random fragments and faces, a search twice as long from another seed differed by 0.010 eV a copy on average over 216 counts (4% of their mean change with coverage), and 0.24 at worst, where no atom of the slab had moved by over 0.8 Å. Where one had, it was 0.037 eV a copy on average over 69 counts (11% of their mean change with coverage), and 0.23 at worst.", "In 54 random cases with no spin in the narrower cells, VASP's r²SCAN+rVV10 gave the changes in a copy's mean energy with coverage within 0.011 eV of this program's on average (2.4% of their mean size), and 0.05 eV at worst."], "search": "At each count the learned potential PET-MAD began 80 to 96 relaxations, of ordered and random arrangements and of changes to the lowest. Another learned potential also ranked the lowest, with short anneals. DFT relaxed up to 4 of each count, and a lower one may exist.", "reaction": "NH3(g) → NH3*", "how_to_read": "A further copy's energy is the mean for those added since the row before. Structures have z from the clean slab's highest atom, and leave out H. Distances between copies leave out H. Only the last listed copy vibrates, with everything else still, and it needn't be a typical one.", "clean_face_in_rev-vdW-DF2": {"sides_Å": [[12.02, 0.0], [-6.0, 10.42]], "repeats_of_its_smallest_cell": 7, "work_function_eV": 4.45, "highest_atoms_Å": "Si -1.30 7.20 -2.26; Si -4.73 10.17 -2.26; Si 2.13 4.22 -2.26; Si 2.99 8.68 -2.26; Si 5.56 1.24 -2.26; Si 6.42 5.71 -2.26; Si 9.86 2.73 -2.26; Si 0.45 9.17 -2.26; Si 3.02 1.73 -2.26; Si 3.88 6.20 -2.26; Si 10.75 0.25 -2.26; Si 7.31 3.22 -2.26; Si -3.84 7.69 -2.26; Si -0.41 4.71 -2.26; Mo -2.14 9.67 -2.31; Mo 0.43 2.23 -2.31; Mo 1.29 6.70 -2.31; Mo 8.16 0.74 -2.31; Mo 4.72 3.72 -2.31; Mo 5.58 8.19 -2.31; Mo -3.00 5.21 -2.31; Si -0.90 9.43 0.00; Si 1.68 1.99 0.00; Si 2.54 6.45 0.00; Si 9.40 0.50 0.00; Si 5.97 3.48 0.00; Si 6.83 7.94 0.00; Si -1.76 4.97 0.00; Si 0.04 6.94 0.00; Si -3.39 9.92 0.00; Si 3.48 3.96 0.00; Si 4.34 8.43 0.00; Si 6.91 0.99 0.00; Si 7.77 5.45 0.00; Si -0.82 2.48 0.00; Mo -2.57 7.44 -0.11; Mo 0.00 0.00 -0.11; Mo 0.86 4.46 -0.11; Mo 1.72 8.93 -0.11; Mo 4.29 1.49 -0.11; Mo 5.15 5.95 -0.11; Mo 8.59 2.98 -0.11"}, "layers": [{"copies": 1, "per_nm²": 0.8, "each_further_copy_eV": {"rev-vdW-DF2": -1.2, "r²SCAN+rVV10": -1.26, "optB88-vdW": -1.19, "RPBE": -0.71, "range": "0.55 eV, 50% of their mean size (0.07 eV without RPBE)", "signs": "agree"}, "in_rev-vdW-DF2": {"copies_by_their_bonds": {"N to 1 Mo": 1}, "bonds_to_the_slab_Å": {"N–Mo": "2.33"}, "mean_bader_charge_e": 0.08, "work_function_eV": 3.81, "largest_move_of_a_slab_atom_Å": 0.06, "the_last_copy's_wavenumbers_cm-1": "30 112 119 320 566 572 1166 1593 1595 3329 3440 3444", "structure_Å": "N 0.86 4.47 2.28"}}, {"copies": 4, "per_nm²": 3.2, "each_further_copy_eV": {"rev-vdW-DF2": -1.0, "r²SCAN+rVV10": -1.04, "optB88-vdW": -0.99, "RPBE": -0.5, "range": "0.54 eV, 61% of their mean size (0.05 eV without RPBE)", "signs": "agree"}, "mean_of_all_copies_eV": {"rev-vdW-DF2": -1.05, "r²SCAN+rVV10": -1.09, "optB88-vdW": -1.04, "RPBE": -0.55}, "in_rev-vdW-DF2": {"copies_by_their_bonds": {"N to 1 Mo": 4}, "bonds_to_the_slab_Å": {"N–Mo": "2.33 to 2.34"}, "to_the_nearest_other_copy_Å": "4.45 to 4.72", "mean_bader_charge_e": 0.02, "work_function_eV": 2.57, "largest_move_of_a_slab_atom_Å": 0.06, "the_last_copy's_wavenumbers_cm-1": "85 118 126 309 534 553 1113 1580 1583 3307 3413 3433", "structure_Å": "N 8.65 2.93 2.27; N 5.22 6.17 2.28; N 0.79 4.51 2.27; N 4.23 1.27 2.28"}}, {"copies": 7, "per_nm²": 5.6, "each_further_copy_eV": {"rev-vdW-DF2": -0.67, "r²SCAN+rVV10": -0.65, "optB88-vdW": -0.67, "RPBE": -0.15, "range": "0.52 eV, 97% of their mean size (0.02 eV without RPBE)", "signs": "agree"}, "mean_of_all_copies_eV": {"rev-vdW-DF2": -0.89, "r²SCAN+rVV10": -0.9, "optB88-vdW": -0.88, "RPBE": -0.38}, "in_rev-vdW-DF2": {"copies_by_their_bonds": {"N to 1 Mo": 7}, "bonds_to_the_slab_Å": {"N–Mo": "2.35"}, "to_the_nearest_other_copy_Å": "4.54", "mean_bader_charge_e": -0.07, "work_function_eV": 2.41, "largest_move_of_a_slab_atom_Å": 0.05, "the_last_copy's_wavenumbers_cm-1": "81 115 122 296 510 516 1089 1566 1567 3254 3377 3377", "structure_Å": "N 8.58 2.96 2.29; N 0.00 -0.01 2.29; N 1.72 8.91 2.29; N -2.58 7.43 2.29; N 5.15 5.94 2.29; N 0.86 4.45 2.29; N 4.29 1.47 2.29"}}, {"copies": 8, "per_nm²": 6.4, "each_further_copy_eV": {"rev-vdW-DF2": 0.36, "r²SCAN+rVV10": 0.37, "optB88-vdW": 0.35, "RPBE": 1.05, "range": "0.70 eV, 131% of their mean size (0.02 eV without RPBE)", "signs": "agree"}, "mean_of_all_copies_eV": {"rev-vdW-DF2": -0.73, "r²SCAN+rVV10": -0.75, "optB88-vdW": -0.73, "RPBE": -0.2}, "in_rev-vdW-DF2": {"copies_by_their_bonds": {"N to 1 Mo": 7, "N to 1 Si": 1}, "bonds_to_the_slab_Å": {"N–Mo": "2.35 to 2.39", "N–Si": "2.11"}, "to_the_nearest_other_copy_Å": "3.01 to 4.31", "mean_bader_charge_e": -0.1, "work_function_eV": 2.47, "largest_move_of_a_slab_atom_Å": 0.22, "the_last_copy_is_bonded": "N to 1 Mo", "the_last_copy's_wavenumbers_cm-1": "112 178 209 270 495 507 1103 1555 1580 3201 3318 3334", "structure_Å": "N 4.36 1.51 2.29; N 0.88 4.43 2.29; N 1.44 8.70 2.29; N -5.52 10.31 2.28; N 5.11 5.96 2.29; N -2.59 7.43 2.30; N 9.56 0.47 2.32; N 8.48 3.32 2.30"}}, {"copies": 9, "per_nm²": 7.2, "each_further_copy_eV": {"rev-vdW-DF2": 0.36, "r²SCAN+rVV10": 0.35, "optB88-vdW": 0.34, "RPBE": 1.07, "range": "0.73 eV, 138% of their mean size (0.02 eV without RPBE)", "signs": "agree"}, "mean_of_all_copies_eV": {"rev-vdW-DF2": -0.61, "r²SCAN+rVV10": -0.62, "optB88-vdW": -0.61, "RPBE": -0.06}, "in_rev-vdW-DF2": {"copies_by_their_bonds": {"N to 1 Mo": 7, "N to 1 Si": 2}, "bonds_to_the_slab_Å": {"N–Mo": "2.37 to 2.40", "N–Si": "2.10"}, "to_the_nearest_other_copy_Å": "2.99 to 4.12", "mean_bader_charge_e": -0.12, "work_function_eV": 2.51, "largest_move_of_a_slab_atom_Å": 0.21, "the_last_copy_is_bonded": "N to 1 Si", "the_last_copy's_wavenumbers_cm-1": "201 202 207 392 549 552 1087 1562 1565 3177 3305 3317", "structure_Å": "N 0.67 4.76 2.29; N 5.82 10.14 2.29; N 4.66 5.99 2.29; N 8.78 2.68 2.29; N -2.35 7.71 2.30; N 1.76 8.92 2.30; N 7.61 5.48 2.31; N 4.78 1.43 2.28; N 1.84 1.97 2.31"}}], "denser_layers": "With 10 copies PET-MAD's relaxations left no such layer: a copy rose out of contact with the slab (32 starts). DFT didn't try that count. Beyond 7 in the cell further copies are unbound against NH3(g) in every method, so those rows are forced packings. A real layer may saturate well before that.", "whether_the_methods_agree_on_further_copies": {"margin_eV": 0.05, "on_each_member's_sign": {"agree": 5, "disagree": 0}, "on_each_pair's_order": {"agree": 9, "disagree": 0, "too_close_to_tell": 1}}, "doubts": ["Some of these results are doubtful; see the notes after them."], "notes_on_the_results": {"doubts": ["The layer of 7 had the program's warning on its electronic state: density in vacuum.", "The layer of 8 had the program's warning on its electronic state: density in vacuum.", "The layer of 9 had the program's warning on its electronic state: density in vacuum."]}, "run_times": ["a search for a fragment's layers with the learned potential PET-MAD (140 atoms): 2,420 s on 16 vCPUs (AMD EPYC).", "anneals by molecular dynamics, and relaxations with a learned potential, and not DFT, 5 runs (88 to 120 atoms): 51 to 112 s each on one shared H100.", "relaxations with a learned potential, and not DFT, 5 runs (88 to 120 atoms): 1 to 2 s each on one shared H100.", "rev-vdW-DF2 relaxation of a slab in our DFT code, 11 runs (84 to 120 atoms): 23 to 479 s each on 16 vCPUs (AMD EPYC, Intel Xeon).", "rev-vdW-DF2 single point on a slab in our DFT code, with a search for lower electronic states, 7 runs (84 to 120 atoms): 35 to 982 s each on 16 vCPUs (AMD EPYC, Intel Xeon).", "r²SCAN+rVV10 single point on a slab in our DFT code, with a search for lower electronic states, 6 runs (84 to 120 atoms): 109 to 432 s each on 16 vCPUs (AMD EPYC, Intel Xeon).", "optB88-vdW single point on a slab in our DFT code, with a search for lower electronic states, 6 runs (84 to 120 atoms): 48 to 165 s each on 16 vCPUs (AMD EPYC, Intel Xeon).", "RPBE single point on a slab in our DFT code, with a search for lower electronic states, 6 runs (84 to 120 atoms): 31 to 252 s each on 16 vCPUs (AMD EPYC, Intel Xeon).", "rev-vdW-DF2 force constants of an adsorbate by finite differences in our DFT code, 5 runs (88 to 120 atoms): 261 to 440 s each on 16 vCPUs (AMD EPYC, Intel Xeon)."]}